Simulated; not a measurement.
{"material": "amorphous Sb₂₁S₆₁Te₁₈", "nominal_atomic_percent": {"S": 61.0, "Sb": 21.0, "Te": 18.0}, "how_its_cells_were_made": "A learned potential (a NEP) cooled 6 melts of about 100 atoms (starting temperature 1200 K) at 0.7 K/ps, under 0.3 GPa, and another, PET-MAD, annealed them. VASP, in r²SCAN+rVV10 without spin, then relaxed each glass's atoms and volume at 0 K. The melts were cooled under a load, which was chosen to bring six trial glasses near their measured densities. So fast a quench leaves more disorder than a real glass has, and the composition may really crystallise or unmix.", "cell": "Number 3 of 6. One cell's values scatter about the glass's.", "atoms_in_the_cell": {"S": 60, "Sb": 20, "Te": 18}, "structure": {"method": "A learned potential's quench, last relaxed in r²SCAN+rVV10 by our DFT code.", "cubic_cell_side_angstrom": 14.054, "positions_angstrom": {"S": [[1.36, 13.26, 10.45], [12.2, 8.4, 13.42], [0.43, 7.9, 6.55], [12.89, 13.03, 8.02], [8.52, 5.98, 1.08], [8.34, 8.54, 9.51], [12.19, 11.87, 3.15], [6.92, 13.09, 0.39], [11.28, 2.48, 8.21], [2.04, 8.61, 3.25], [12.2, 2.76, 0.33], [8.62, 9.7, 13.77], [7.67, 0.31, 6.64], [8.99, 12.57, 3.5], [4.97, 12.53, 11.05], [7.31, 5.41, 7.06], [3.64, 12.57, 0.35], [12.74, 2.19, 9.54], [10.37, 12.85, 13.92], [13.28, 7.59, 9.78], [2.68, 5.27, 5.74], [10.01, 11.07, 7.14], [6.18, 12.82, 9.41], [12.31, 13.26, 4.64], [6.6, 1.31, 3.23], [5.87, 2.49, 8.6], [4.46, 5.81, 2.1], [5.58, 2.12, 12.16], [8.52, 2.12, 6.13], [4.16, 6.13, 12.32], [2.3, 3.01, 8.54], [1.56, 3.03, 3.01], [4.93, 9.4, 13.59], [4.8, 11.01, 2.95], [0.04, 8.59, 2.84], [1.01, 2.62, 11.87], [9.91, 13.86, 9.51], [10.98, 3.14, 3.82], [13.95, 2.59, 6.19], [10.03, 5.51, 9.48], [2.98, 6.39, 8.87], [8.86, 2.35, 13.55], [6.65, 9.17, 10.53], [11.82, 4.94, 3.43], [1.06, 5.16, 0.19], [1.25, 11.26, 5.05], [9.5, 5.78, 13.37], [10.86, 8.67, 3.38], [11.07, 7.71, 7.0], [11.32, 10.6, 10.67], [1.53, 8.19, 12.22], [3.52, 13.95, 5.1], [6.87, 5.22, 10.61], [5.88, 8.22, 5.04], [13.32, 5.45, 4.74], [2.26, 14.03, 0.03], [3.95, 13.95, 7.08], [2.15, 9.86, 8.77], [12.37, 5.08, 11.89], [7.39, 4.98, 3.86]], "Sb": [[6.45, 3.49, 5.72], [1.57, 5.42, 3.51], [2.81, 8.1, 7.03], [8.35, 11.98, 12.83], [8.9, 0.12, 1.4], [3.24, 7.57, 0.06], [0.65, 2.69, 0.3], [6.97, 8.2, 12.83], [12.22, 13.72, 10.28], [4.87, 3.79, 10.37], [6.9, 13.2, 4.43], [3.48, 8.02, 10.71], [11.91, 6.04, 0.05], [0.87, 4.68, 7.38], [0.8, 5.08, 11.75], [11.27, 8.15, 11.14], [10.53, 13.5, 7.04], [12.9, 9.92, 4.6], [13.75, 9.49, 8.34], [9.15, 10.93, 9.49]], "Te": [[0.34, 13.31, 1.37], [0.9, 13.58, 4.93], [8.07, 3.99, 8.93], [3.46, 0.36, 11.14], [4.04, 2.05, 3.14], [12.04, 1.43, 2.35], [7.64, 9.67, 5.89], [2.52, 10.96, 2.06], [1.27, 11.09, 11.57], [7.85, 3.67, 1.92], [5.13, 11.8, 7.52], [9.61, 7.69, 5.13], [13.88, 10.96, 14.0], [0.8, 1.19, 7.88], [4.9, 3.81, 1.01], [11.27, 5.1, 7.49], [5.65, 8.79, 2.69], [7.85, 1.61, 11.55]]}}, "density": {"method": "The volume that VASP's r²SCAN+rVV10 gave after the learned potential's quench.", "known_error": "It was about 4% under the measured density in 32 chalcogenide glasses and films.", "g_per_cm3": 3.98}, "thermal_conductivity": {"method": "Calculated by the harmonic theory of Allen and Feldman, in r²SCAN+rVV10 without spin, by our plane-wave PAW DFT code. That relaxed the cell's atoms again at its volume, to 0.003 eV/Å, and found its force constants by perturbation theory, at 300 eV and Γ. They were interpolated to 4×4×4 wavevectors. The long-ranged forces of the Born charges are left out in this cell, where the filled and empty levels at that k-point, which may be a defect's, lie within 0.5 eV, and the levels there are smeared by 0.05 eV. A mode's diffusivity sums its couplings to the others by the heat flux, and we gave that sum's delta function a Gaussian's standard deviation of 0.46 meV, which is four spacings of the lower half of the modes. The modes have Bose–Einstein statistics, and the structure is frozen at every temperature. Anharmonicity, the long free paths of sound waves, any electrons' heat and a film's interfaces are left out.", "known_error": "It usually reads low, and it failed its check on changes. For about 35 chalcogenide glasses and films at room temperature, it gave a median of about 0.75 of the measured value, and 0.6 to 1.15 for eight in ten. Most bulk selenides read about 0.7, as did Ge₂Sb₂Te₅, the best-measured film, while one laboratory's films and two Te-rich glasses mostly read high. It followed the changes among bulk Ge–Ga–Se glasses, but among like tellurides it did worse than assuming none. Other temperatures are unchecked, and many such glasses soften or crystallise below 600 K.", "cautions": ["Some of these results are doubtful; see the notes after them."], "at_300_k_w_per_m_k": 0.186, "along_x_y_and_z_at_300_k_w_per_m_k": [0.186, 0.185, 0.188], "by_temperature_w_per_m_k": {"100 K": 0.159, "150 K": 0.173, "200 K": 0.18, "250 K": 0.184, "300 K": 0.186, "400 K": 0.188, "500 K": 0.189, "600 K": 0.19}, "notes_on_the_results": {"cautions": ["In this cell, some interpolated modes away from Γ are imaginary, and are left out."]}}, "run_times": ["r²SCAN+rVV10 relaxation, perturbation theory and Allen–Feldman sums in our DFT code (98 atoms): 675 s on 16 vCPUs (AMD EPYC)."]}